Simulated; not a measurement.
{"formula": "La3SbTe2", "space_group": "Immm", "property": "electric field gradients and quadrupole couplings", "method": {"name": "r²SCAN+rVV10", "program": "dft", "known_error": "In our tests on 74 crystals, 83 quadrupole couplings of various elements lay typically 10% from the measured ones, and within 25% four times in five, though small ones can be far off."}, "notes": ["The gradients are for atoms at rest. Vzz is the tensor's principal value of largest size. A coupling is the size of eQVzz/h, for the isotope's tabulated quadrupole moment Q (Stone, IAEA, INDC(NDS)-0833, 2021). A site's number counts its element's sites in the structure's order.", "Spin–orbit coupling is left out, which can move the gradients at and beside Sb and Te. In our tests it moved some heavy elements' by next to nothing, and Bi's in Bi₂Se₃ by over half."], "caution": "Some of these results are doubtful; see the notes after them.", "structure": {"cell": {"a": 4.587, "b": 6.477, "c": 13.781}, "sites": [["La", "2a", 0, 0, 0], ["La", "4i", 0, 0, 0.3384], ["Sb", "2d", 0.5, 0, 0.5], ["Te", "4j", 0.5, 0, 0.168]], "relaxed_in": "r²SCAN+rVV10", "starting_structure": "a calculated one from the Alexandria database"}, "values": {"sites": {"La1": {"Vzz_1e21_V_per_m2": -6.07, "asymmetry": 0.02, "isotope": "139La", "quadrupole_coupling_size_MHz": 30.2, "highest_NQR_line_MHz": 6.48}, "La2": {"Vzz_1e21_V_per_m2": 2.51, "asymmetry": 0.1, "isotope": "139La", "quadrupole_coupling_size_MHz": 12.5, "highest_NQR_line_MHz": 2.67}, "Sb": {"Vzz_1e21_V_per_m2": 2.67, "asymmetry": 0.55, "Vzz_axis": "along b (towards a neighbouring La)", "isotope": "121Sb", "quadrupole_coupling_size_MHz": 35.0, "highest_NQR_line_MHz": 9.98}, "Te": {"Vzz_1e21_V_per_m2": -1.42, "asymmetry": 0.41}}}, "ground_state": {"method": "r²SCAN+rVV10", "program": "dft", "energy_above_hull_meV_per_atom": 0, "magnetic_order": "none"}, "notes_on_the_results": {"notes": ["By Löwdin's projections, Sb's p orbital along the axis of Vzz holds 1.29 electrons, and the two across it 1.30 each on average. These counts move charge from anions to cations, so they compare only between sites with like neighbours, and to about 0.03 electron. In our tests an imbalance of under 0.2 electron followed the gradient poorly.", "At La1, La2 and Te, a coarser mesh of k-points may change the gradient by up to a quarter, or by 0.04 × 10²¹ V/m² where it is small."]}, "run_times": {"this_property": ["r²SCAN+rVV10 single point with electric field gradients, 2 runs (6 atoms): 16 s (960 k-points) and 25 s (1,944 k-points) on 16 vCPUs (AMD EPYC).", "r²SCAN+rVV10 single point (6 atoms, 480 k-points): 35 s on 4 vCPUs (AMD EPYC).", "Together these used 13 vCPU-minutes."]}}